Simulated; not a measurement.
{"guest": "Zn", "face": "W(100)", "about": "Zn in place of W, from the face inwards. That bears on whether it gathers at the face of a growing film of W, or is buried in it.", "method": "Plane-wave PAW DFT in VASP 6.6.1, with its usual datasets at 450 eV. rev-vdW-DF2 made the structures, from the proposals of the learned potential PET-MAD. RPBE, BEEF-vdW and r²SCAN+rVV10 are single points on those, with all lengths scaled to each one's own lattice. The face is an ideal one, in a small cell with no other defect, and energies are electronic unless they say otherwise. The slab is W56, 9.4 Å thick with its lowest 16 atoms held, in a cell of 0.81 nm² by 23 Å. Its k-mesh is 3×3 for structures and 4×4 shifted for energies, which are extrapolated from a Gaussian smearing of 0.2 eV, and have a dipole correction. The slab's runs have no spin, and each state was tested for a magnet from one start in rev-vdW-DF2. Against rev-vdW-DF2's, lengths are +0.8% in RPBE, +0.5% in BEEF-vdW, -0.1% in r²SCAN+rVV10. The guest is counted from solid Zn, and the atom that it replaces from solid W.", "search": "One W atom was replaced in each of 4 of its planes. At each site, PET-MAD relaxed 32 starts up to 1.5 Å off the site, and DFT the lowest one or two that stayed within 2.4 Å of it and left the other atoms on theirs. Any structure in which whole planes of the film had slid was set aside, even if lower, since these values are for the unfaulted film. The guest may be lower between the atoms, on top of the face, or where a neighbour has filled the site, none of which is sought here, and nor is any barrier.", "known_errors": ["Our check against measurements, mostly quoted ones, had only lone atoms in pure metals, with no halogen and only two on a lattice site. It added the interstitials' zero-point energies. For the deepest H's energy against the enthalpy of solution in the bulk, in 14 cases (H), rev-vdW-DF2 was off by a mean 0.11 eV (24% of their mean size), and by 21% in the changes between them, which met our mark. The first figure is 42% in RPBE, 52% in BEEF-vdW and 23% in r²SCAN+rVV10. For the face's state against the deepest, beside the enthalpy of segregation, in 15 cases (C, S, Si and H), rev-vdW-DF2 was off by a mean 0.29 eV (23% of their mean size), and by 56% in the changes between them, which missed our mark. The first figure is 25% in RPBE, 25% in BEEF-vdW and 30% in r²SCAN+rVV10. Those on a lattice site were off by 0.70 eV (50%) and 0.75 eV (79%), against measurements that we had marked beforehand as weak.", "In random samples, the differences between a case's states and tops moved by a mean 0.01 eV (1% of their mean size) and at most 0.10 eV, in 174 cases, with two more k-points each way in rev-vdW-DF2. Lone atoms' formation energies then moved by a mean 0.01 eV (1% of their mean size) and at most 0.14 eV, in 171 cases. The Bader charges' grid wasn't tested.", "Our DFT code, a second code with its own datasets, differed on the energies between states and tops by a mean 0.02 eV (1% of their mean size) and at most 0.14 eV, in 122 cases, and in r²SCAN+rVV10 by a mean 0.02 eV (1% of their mean size) and at most 0.15 eV, in 122 cases. It didn't repeat the formation energies.", "On lattice sites, a larger slab moved those differences in rev-vdW-DF2 by a mean 0.11 eV (13% of their mean size) and at most 0.53 eV, in 18 cases, and the formation energies by a mean 0.09 eV (5% of their mean size) and at most 0.59 eV, in 20 cases.", "Between the atoms, a larger slab moved those differences in rev-vdW-DF2 by a mean 0.08 eV (4% of their mean size) and at most 0.37 eV, in 9 cases, and the formation energies by a mean 0.05 eV (4% of their mean size) and at most 0.20 eV, in 9 cases.", "With three times the starts, on the same potential, 1 of 119 states and 1 of 15 tops were new or over 0.05 eV lower."], "sites": [{"site_under_the_outermost_atoms_Å": 0.0, "the_guest_lies": "in the site", "formation_energy_eV": {"rev-vdW-DF2": -1.01, "RPBE": -0.9, "BEEF-vdW": -0.96, "r²SCAN+rVV10": -0.81, "range": "0.20 eV, 22% of their mean size", "signs": "agree"}, "energy_over_that_at_4.6_Å_eV": {"rev-vdW-DF2": -2.44, "RPBE": -2.35, "BEEF-vdW": -2.44, "r²SCAN+rVV10": -2.27, "range": "0.17 eV, 7% of their mean size", "signs": "agree"}, "in_rev-vdW-DF2": {"move_off_the_site_Å": 0.28, "height_over_the_clean_face's_outermost_atoms_Å": 0.13, "nearest_neighbours_Å": {"W": [2.75, 2.75, 2.75, 2.75, 3.18, 3.18, 3.18, 3.18, 3.18]}, "bader_charge_e": -0.06, "largest_move_of_a_film_atom_Å": 0.26, "it_and_its_neighbours_Å": "Zn 0.00 0.00 0.13; W 0.00 2.25 -1.46; W -2.25 0.00 -1.46; W 2.25 0.00 -1.46; W 0.00 -2.25 -1.46; W 2.24 2.24 -0.07; W -2.24 -2.24 -0.07; W 2.24 -2.24 -0.07; W -2.24 2.24 -0.07; W 0.00 0.00 -3.05"}}, {"site_under_the_outermost_atoms_Å": 1.5, "the_guest_lies": "in the site", "formation_energy_eV": {"rev-vdW-DF2": 1.28, "RPBE": 1.33, "BEEF-vdW": 1.33, "r²SCAN+rVV10": 1.33, "range": "0.05 eV, 4% of their mean size", "signs": "agree"}, "energy_over_that_at_4.6_Å_eV": {"rev-vdW-DF2": -0.16, "RPBE": -0.12, "BEEF-vdW": -0.16, "r²SCAN+rVV10": -0.13, "range": "0.04 eV, 28% of their mean size", "signs": "agree"}, "in_rev-vdW-DF2": {"move_off_the_site_Å": 0.13, "height_over_the_clean_face's_outermost_atoms_Å": -1.49, "nearest_neighbours_Å": {"W": [2.62, 2.65, 2.75, 2.75, 2.78, 2.78, 2.81, 2.89, 2.99, 2.99, 3.12]}, "bader_charge_e": -0.06, "largest_move_of_a_film_atom_Å": 0.05, "it_and_its_neighbours_Å": "Zn 0.00 0.00 -1.49; W 2.18 0.00 -0.05; W -2.12 0.00 -3.08; W 0.43 -2.27 -0.01; W 0.42 2.27 -0.01; W 0.19 2.27 -3.09; W 0.19 -2.27 -3.09; W -2.37 0.00 0.02; W 2.41 0.00 -3.10; W -2.00 2.22 -1.46; W -2.00 -2.22 -1.46; W 0.16 0.00 -4.61"}}, {"site_under_the_outermost_atoms_Å": 3.1, "the_guest_lies": "in the site", "formation_energy_eV": {"rev-vdW-DF2": 1.13, "RPBE": 1.14, "BEEF-vdW": 1.17, "r²SCAN+rVV10": 1.16, "range": "0.04 eV, 3% of their mean size", "signs": "agree"}, "energy_over_that_at_4.6_Å_eV": {"rev-vdW-DF2": -0.31, "RPBE": -0.31, "BEEF-vdW": -0.32, "r²SCAN+rVV10": -0.3, "range": "0.02 eV, 6% of their mean size", "signs": "agree"}, "in_rev-vdW-DF2": {"move_off_the_site_Å": 0.04, "height_over_the_clean_face's_outermost_atoms_Å": -3.11, "nearest_neighbours_Å": {"W": [2.71, 2.74, 2.74, 2.77, 2.78, 2.78, 2.78, 2.8, 3.04, 3.09, 3.11, 3.11, 3.2, 3.2]}, "bader_charge_e": 0.02, "largest_move_of_a_film_atom_Å": 0.08, "it_and_its_neighbours_Å": "Zn 0.00 0.00 -3.11; W 2.23 0.00 -4.66; W -0.05 -2.26 -4.66; W -0.05 2.26 -4.66; W -2.30 0.00 -4.65; W -2.24 0.00 -1.47; W -0.08 2.25 -1.47; W -0.08 -2.25 -1.47; W 2.27 0.00 -1.46; W 0.17 0.00 -0.07; W -0.04 0.00 -6.19; W 2.17 -2.22 -3.08; W 2.17 2.22 -3.08; W -2.29 -2.24 -3.08; W -2.29 2.24 -3.08"}}, {"site_under_the_outermost_atoms_Å": 4.6, "the_guest_lies": "in the site", "formation_energy_eV": {"rev-vdW-DF2": 1.43, "RPBE": 1.45, "BEEF-vdW": 1.49, "r²SCAN+rVV10": 1.46, "range": "0.06 eV, 4% of their mean size", "signs": "agree"}, "in_rev-vdW-DF2": {"move_off_the_site_Å": 0.02, "height_over_the_clean_face's_outermost_atoms_Å": -4.66, "nearest_neighbours_Å": {"W": [2.75, 2.75, 2.76, 2.76, 2.77, 2.77, 2.77, 2.77, 3.12, 3.13, 3.13, 3.15, 3.16, 3.16]}, "bader_charge_e": -0.03, "largest_move_of_a_film_atom_Å": 0.07, "it_and_its_neighbours_Å": "Zn 0.00 0.00 -4.66; W -2.24 0.00 -6.25; W 2.25 0.00 -3.06; W 0.02 2.26 -6.25; W 0.02 -2.26 -6.25; W 0.03 2.26 -3.07; W 0.03 -2.26 -3.07; W -2.27 0.00 -3.07; W 2.27 0.00 -6.25; W -0.02 0.00 -1.54; W -2.20 2.22 -4.65; W -2.20 -2.22 -4.65; W 0.02 0.00 -7.81; W 2.24 2.23 -4.65; W 2.24 -2.23 -4.65"}}], "doubts": ["Some of these results are doubtful; see the notes after them."], "notes_on_the_results": {"doubts": ["The state at 0.0 Å has a whole plane of the film shifted sideways by 0.3 Å, so its energy may depend on the slab's size."]}, "run_times": ["rev-vdW-DF2 single points on a crystal at several volumes in VASP, 2 runs (1 to 2 atoms): 403 to 471 s each on 16 vCPUs (AMD EPYC).", "RPBE single points on a crystal at several volumes in VASP, 2 runs (1 to 2 atoms): 21 to 47 s each on 16 vCPUs (AMD EPYC).", "BEEF-vdW single points on a crystal at several volumes in VASP, 2 runs (1 to 2 atoms): 228 to 263 s each on 16 vCPUs (Intel Xeon).", "r²SCAN+rVV10 single points on a crystal at several volumes in VASP, 2 runs (1 to 2 atoms): 94 to 166 s each on 16 vCPUs (AMD EPYC).", "a search with the learned potential PET-MAD, 5 runs (56 atoms): 41 to 100 s each on 16 vCPUs (AMD EPYC).", "rev-vdW-DF2 relaxation of a slab in VASP, with the learned potential PET-MAD choosing the steps, 7 runs (56 atoms): 1,131 to 4,815 s each on 16 vCPUs (AMD EPYC, Intel Xeon).", "rev-vdW-DF2 single point on a slab in VASP, with Bader's charges by critic2, 5 runs (56 atoms): 688 to 1,046 s each on 16 vCPUs (AMD EPYC).", "RPBE, BEEF-vdW and r²SCAN+rVV10 single points on a slab in VASP, 5 runs (56 atoms): 2,633 to 5,222 s each on 16 vCPUs (AMD EPYC, Intel Xeon).", "rev-vdW-DF2 test for spin in VASP, 5 runs (56 atoms): 1,762 to 2,529 s each on 16 vCPUs (AMD EPYC, Intel Xeon)."]}